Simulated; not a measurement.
{"material": "amorphous Sb₂₇Ga₉Ge₅Te₅₉", "family": "selector and phase-change alloys", "design": {"base": "Te", "second": "Ga", "second_percent": 9, "third": "Ge", "third_percent": 5, "fourth": "Sb", "fourth_percent": 27}, "nominal_atomic_percent": {"Ga": 9.0, "Ge": 5.0, "Sb": 27.0, "Te": 59.0}, "method": "One cell of this glass, which learned potentials quenched from the melt and DFT then relaxed. One cell's values scatter about the glass's. The melts were cooled under a load, which was chosen to bring six trial glasses near their measured densities. So fast a quench leaves more disorder than a real glass has, and the composition may really crystallise or unmix. VASP then calculated the cells in r²SCAN+rVV10 at one k-point, without spin. A cell counts as relaxed if no force is over 0.15 eV/Å. A learned potential proposes how the ions follow a strain or a field, and directions in which it slides are pinned. That can leave one cell's modulus a fifth too high. The moduli are Voigt's averages, an upper bound. Neighbours are counted within 0.4 Å of the sum of their covalent radii but not across four-membered rings, and their means are over the atoms. The mean bond length averages each kind of bond's median. The formation energy is from the elements' crystals and molecules, whose runs had their own cutoff and k-meshes, with no correction. The electrons' responses are plain r²SCAN's. The spectrum is of independent electrons on a finer mesh, with the empty bands raised by HSE06's shift. Tauc's line is fitted where α is 100,000 to 400,000 per cm. The index is at 1550 nm, from that spectrum alone. The index leaves out the defects' absorption, below the Tauc gap or under 0.25 eV in r²SCAN. A nearly gapless cell's index can be a fifth from the others'.", "check_against_measurements": {"summary": "Against measurements on chalcogenide films and glasses, this method's mean error, and its root-mean-square error in a change, were: density 3% low and 4% (32 cases, and 1 with no value); Young's modulus 14% low and 20% (32 cases); index 7% high and 11% (18 cases); dielectric constant κ 4% high and 24% (8 cases, and 2 with no value); Tauc gap 22% low and 29% (27 cases). Over amorphous materials of all sorts, they were 1% high and 2% for 50 bond lengths, and 1% high and 13% for 53 coordination numbers. Between like materials the Tauc gap did no better than predicting no change. There were too few cases to judge dielectric constant κ. No formation energy or thermal conductivity was compared.", "properties": {"density": {"bar": "met", "least_change_taken_as_resolved": "10%"}, "Young's modulus": {"bar": "missed, with an error in a change of 20%, against a bar of 13% and 44% for predicting no change", "least_change_taken_as_resolved": "22%"}, "refractive index": {"bar": "missed, with an error in a change of 11%, against a bar of 3.5% and 22% for predicting no change", "least_change_taken_as_resolved": "13%"}, "mean bond length": {"bar": "missed, with an error in a change of 2.7% among films, against a bar of 2% and 22% for predicting no change", "least_change_taken_as_resolved": "4%"}, "mean coordination number": {"bar": "missed, with an error in a change of 13% (15% among films), against a bar of 10% and 69% for predicting no change", "least_change_taken_as_resolved": "17%"}}, "failed": {"Tauc gap, between like materials": "an error in a change of 29%, against a bar of 9% and 24% for predicting no change"}}, "atoms_in_the_cell": {"Ga": 9, "Ge": 5, "Sb": 27, "Te": 59}, "density_g_per_cm3": 5.678, "youngs_modulus_gpa": 19.715, "mean_coordination": 2.84, "mean_bond_length_angstrom": 2.813, "formation_energy_ev_per_atom": -0.056, "refractive_index": 4.418, "tauc_gap_ev": 0.75, "bulk_modulus_gpa": 16.235, "shear_modulus_gpa": 7.597, "hse06_gap_between_levels_at_gamma_ev": 0.334, "failures": ["It gave no response to a field. Its gap in r²SCAN is under 0.25 eV, which is too narrow for a finite field."], "structure_from_the_learned_potential": {"cubic_cell_side_angstrom": 14.878, "positions_angstrom": {"Ga": [[2.837, 0.586, 8.538], [14.441, 13.984, 14.728], [11.472, 5.464, 13.582], [9.235, 2.599, 13.906], [6.291, 10.077, 9.528], [7.258, 14.143, 0.915], [7.785, 2.94, 2.633], [12.964, 7.906, 0.979], [1.937, 14.864, 12.073]], "Ge": [[14.415, 14.19, 3.628], [14.102, 4.158, 3.444], [3.853, 8.584, 11.74], [4.222, 4.665, 2.882], [12.16, 0.19, 2.692]], "Sb": [[13.123, 7.881, 11.014], [3.804, 10.933, 6.928], [12.49, 13.931, 6.849], [9.857, 12.261, 8.882], [9.369, 4.145, 10.419], [1.488, 1.806, 1.715], [7.973, 12.018, 6.063], [10.328, 0.228, 8.432], [13.608, 1.875, 6.615], [9.28, 8.683, 3.713], [3.893, 6.021, 14.237], [13.716, 6.812, 6.967], [5.684, 2.934, 11.615], [2.494, 7.623, 9.651], [10.283, 5.907, 3.963], [9.149, 9.707, 12.055], [2.538, 11.919, 9.487], [4.041, 11.188, 0.042], [10.272, 13.3, 13.251], [7.447, 3.257, 7.239], [5.19, 5.254, 9.929], [5.149, 9.31, 4.32], [12.495, 11.959, 10.026], [12.391, 11.109, 3.403], [1.411, 8.26, 2.673], [6.67, 9.911, 0.1], [0.658, 3.344, 13.29]], "Te": [[0.349, 4.631, 5.878], [0.137, 1.676, 10.93], [13.24, 6.763, 3.398], [11.409, 3.05, 12.504], [7.656, 1.78, 9.936], [7.988, 0.392, 13.479], [10.567, 8.851, 0.597], [10.884, 13.431, 4.522], [6.027, 12.382, 3.925], [1.384, 13.768, 1.82], [14.54, 11.933, 5.02], [8.776, 9.221, 9.294], [4.814, 8.344, 8.155], [10.852, 6.216, 6.887], [3.386, 6.972, 4.995], [4.887, 10.954, 11.617], [8.029, 0.415, 3.097], [13.874, 6.266, 14.037], [12.248, 12.948, 0.8], [7.502, 4.765, 4.486], [0.715, 12.711, 12.763], [7.556, 8.791, 6.03], [7.667, 5.799, 8.572], [0.903, 13.769, 8.083], [13.752, 1.65, 0.162], [3.66, 13.334, 5.152], [3.03, 10.644, 2.667], [8.304, 12.478, 11.229], [1.865, 2.936, 9.084], [4.719, 13.892, 0.491], [1.4, 8.913, 5.497], [4.257, 1.945, 3.107], [10.692, 3.476, 7.882], [7.509, 4.484, 13.256], [11.809, 10.652, 12.489], [5.698, 3.181, 0.976], [14.523, 9.975, 1.224], [6.044, 12.367, 8.109], [4.502, 0.929, 6.562], [2.713, 4.99, 11.908], [11.924, 2.733, 4.547], [4.132, 14.668, 10.68], [0.685, 9.744, 9.333], [2.824, 1.639, 14.01], [1.956, 4.958, 1.323], [10.104, 3.073, 1.42], [12.001, 14.579, 11.505], [8.378, 0.183, 6.401], [4.572, 3.806, 7.263], [6.049, 7.237, 12.091], [10.48, 6.885, 11.589], [9.867, 5.969, 0.773], [0.896, 1.069, 4.986], [12.166, 9.192, 8.72], [6.253, 7.915, 2.057], [11.272, 9.544, 5.539], [14.041, 5.625, 9.518], [2.444, 8.421, 13.955], [8.386, 11.785, 1.392]]}}, "structure_relaxed_by_dft": {"cubic_cell_side_angstrom": 15.114, "positions_angstrom": {"Ga": [[2.854, 0.55, 8.685], [14.756, 14.135, 15.007], [11.571, 5.607, 13.882], [9.41, 2.674, 14.232], [6.467, 10.19, 9.701], [7.399, 14.466, 1.06], [7.755, 3.046, 2.661], [13.228, 8.013, 1.025], [1.991, 15.055, 12.298]], "Ge": [[14.685, 14.392, 3.709], [14.282, 4.274, 3.555], [3.966, 8.698, 11.888], [4.208, 4.836, 2.645], [12.437, 0.152, 2.705]], "Sb": [[13.423, 7.975, 11.286], [3.93, 10.966, 6.878], [12.707, 14.271, 6.957], [10.019, 12.497, 9.12], [9.416, 4.141, 10.441], [1.414, 1.898, 1.7], [8.29, 12.329, 6.326], [10.548, 0.198, 8.647], [13.892, 2.024, 6.697], [9.499, 8.895, 3.97], [3.689, 6.001, 14.282], [13.789, 6.915, 7.256], [5.868, 2.838, 11.918], [2.617, 7.731, 9.759], [10.489, 6.093, 3.934], [9.361, 9.729, 12.246], [2.734, 12.013, 9.407], [4.308, 11.388, 0.019], [10.46, 13.411, 13.575], [7.204, 3.613, 6.984], [5.124, 5.156, 10.256], [5.436, 9.552, 4.377], [12.714, 12.161, 10.216], [12.524, 11.296, 3.683], [1.711, 8.616, 2.505], [7.024, 10.281, 0.141], [0.375, 3.247, 13.332]], "Te": [[0.252, 4.743, 6.013], [0.027, 1.4, 11.039], [13.278, 6.882, 3.505], [11.51, 3.199, 12.765], [7.738, 1.845, 10.069], [8.277, 0.371, 13.86], [10.858, 9.014, 0.583], [11.123, 13.728, 4.614], [6.228, 12.633, 4.103], [1.462, 14.09, 1.885], [14.85, 12.077, 5.06], [8.957, 9.344, 9.494], [4.954, 8.496, 8.273], [10.979, 6.195, 7.015], [3.713, 7.19, 5.02], [5.125, 11.02, 11.829], [7.879, 0.55, 3.324], [14.026, 6.269, 14.358], [12.557, 13.074, 0.842], [7.366, 5.002, 4.411], [0.82, 12.892, 13.046], [7.625, 8.661, 6.084], [7.628, 5.817, 8.72], [1.042, 13.829, 8.12], [13.904, 1.54, 15.102], [3.837, 13.509, 5.28], [3.284, 10.962, 2.66], [8.497, 12.643, 11.484], [1.52, 2.777, 9.12], [4.898, 14.104, 0.301], [1.588, 8.932, 5.414], [4.143, 2.135, 3.036], [10.827, 3.498, 7.946], [7.604, 4.476, 13.559], [12.011, 10.824, 12.64], [5.729, 3.221, 0.876], [14.799, 10.1, 1.243], [6.123, 12.402, 8.184], [4.566, 0.991, 6.73], [2.475, 5.087, 11.918], [12.17, 2.745, 4.575], [4.16, 14.974, 10.868], [0.836, 9.906, 9.494], [2.7, 1.777, 14.174], [1.827, 5.048, 1.204], [10.125, 3.247, 1.537], [12.149, 14.729, 11.74], [8.414, 0.043, 6.8], [4.38, 3.803, 7.349], [6.082, 7.2, 12.138], [10.754, 7.014, 11.764], [9.955, 6.264, 0.805], [0.91, 1.085, 5.07], [12.468, 9.308, 9.002], [6.561, 8.27, 2.03], [11.432, 9.796, 5.858], [14.22, 5.68, 9.746], [2.464, 8.55, 14.048], [8.608, 12.145, 1.553]]}}, "run_times": ["melt and quench on a learned NEP in LAMMPS, and an anneal on PET-MAD-S 1.6, 6 runs (100 atoms): 653 to 1,882 s each on 4 vCPUs (AMD EPYC, Intel Xeon).", "r²SCAN+rVV10 relaxation in VASP, 6 runs (100 atoms): 705 to 2,115 s each on 16 vCPUs (AMD EPYC, Intel Xeon).", "r²SCAN response to a field in VASP (100 atoms): 4,681 s on 16 vCPUs (AMD EPYC).", "r²SCAN+rVV10 elastic constants in VASP, 6 runs (100 atoms): 718 to 1,499 s each on 16 vCPUs (AMD EPYC, Intel Xeon).", "HSE06 levels in VASP, 4 runs (100 atoms): 208 to 290 s each on 16 vCPUs (AMD EPYC, Intel Xeon).", "r²SCAN optical spectrum in VASP, 4 runs (100 atoms): 445 to 686 s each on 16 vCPUs (AMD EPYC, Intel Xeon).", "r²SCAN response to a field in VASP, with no result, 3 runs: 78 to 6,171 s each on 16 vCPUs (Intel Xeon)."]}